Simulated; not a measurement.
{"formula": "KUCl4", "space_group": "C2/c", "property": "Bader charges", "method": {"name": "r²SCAN+U (U = 1 eV on uranium), with Bader's analysis of the density", "program": "our DFT code", "known_error": "In our tests on over 100 crystals, our DFT code's and VASP's mean charges of an element differed by 0.01 e in the median, and by about 0.3 e at most, in perchlorates, where our DFT code's match a calculation with all the electrons."}, "notes": ["A Bader charge is not an oxidation state: in a salt it's usually smaller, and in an alloy it also counts how the atoms share the space.", "Our own script averages the atoms' charges, and gives any maximum of the density on a bond between two like atoms of a non-metal or metalloid to those atoms.", "The values leave out spin–orbit coupling.", "The remaining notes are on the crystal's structure and ground state.", "The ground state's moments on uranium are the spins alone, without the orbital moments that spin–orbit coupling brings. The real moments on uranium, and their order, may be quite different, or they may vanish.", "The ground state's two gaps alone don't show whether spin–orbit coupling has inverted the bands.", "In our tests on UO₂, CeO₂ and CeF₃, the gap in r²SCAN+U was about 1 to 3 eV too narrow (against the measured gaps in Chen and Kaltsoyannis, J. Phys. Chem. C 126, 11426, 2022; Lukens et al., Chemical Science, 2023; and Itoh et al., Journal of Luminescence, 2009).", "r²SCAN+U can choose the wrong magnetic order, or give one to a crystal that really has none."], "caution": "The crystal's structure or ground state is in some doubt; see the notes after the results.", "values": {"mean_charges_e": {"K": 0.88, "U": 2.06, "Cl": -0.73}, "mean_basin_volumes_Å3": {"K": 21.3, "U": 20.1, "Cl": 32.0}}, "structure": {"cell": {"a": 9.316, "b": 13.415, "c": 6.865, "beta": 123.1}, "sites": [["K", "4e", 0, 0.1399, 0.25], ["U", "4e", 0, 0.5049, 0.25], ["Cl", "8f", 0.0941, 0.3367, 0.5606], ["Cl", "8f", 0.2186, 0.054, 0.7852]], "relaxed_in": "r²SCAN+U (U = 1 eV on uranium)", "starting_structure": "a calculated one from the Alexandria database"}, "ground_state": {"method": "r²SCAN+U", "program": "our DFT code", "energy_above_hull_meV_per_atom": 93, "magnetic_order": "ferromagnetic", "kind_of_order_is_decided_in_this_method": false}, "notes_on_the_results": {"notes": ["The basins leave out 6% of the cell, where the density is under 0.001 electrons per bohr³.", "The remaining notes are on the crystal's structure and ground state.", "The crystal lies 93 meV per atom above another structure of this formula, one from our own calculations in space group Pnma.", "The magnetic order is undecided, since the lowest states are too close to rank with confidence."]}, "run_times": {"this_property": ["Our DFT code, r²SCAN+U single point with Bader charges (12 atoms, 120 k-points, spin-polarised): 54 s on 16 vCPUs (Intel Xeon)."]}}